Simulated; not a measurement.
{"formula": "Ba3SnTe4", "space_group": "P4/mmm", "property": "refractive index and optical absorption", "method": {"name": "r²SCAN+rVV10 by independent particles, moved to HSE06's gap, without excitons, local fields, phonons or spin–orbit coupling", "program": "dft", "known_error": "In our tests on 54 crystals with direct gaps over 1.2 eV, it missed the refractive index measured below the gap by 3% on average, while Abbe numbers were about a quarter too high, and absorption near the edge was often only half the measured."}, "notes": ["If p, d or f levels of Te form a band edge, spin–orbit coupling mixes them, which can shrink the spread between polarisations.", "The onsets share the error of HSE06's gap. In our tests on 150 semiconductors to which it gave 1 to 4 eV, HSE06 missed the measured gap by 0.3 eV on average, and was up to about 1 eV too narrow in ionic ones.", "The remaining notes are on the crystal's structure and ground state.", "Without spin–orbit coupling, a narrow gap in r²SCAN+rVV10 of a compound of Sb, Te, Hg or Tl can be too wide as well as too narrow.", "With spin–orbit coupling a gap in r²SCAN+rVV10 is usually too narrow, so it needn't be nearer the real one than the gap without."], "caution": "Some of these results are doubtful; see the notes after them.", "values": {"refractive_index_at_long_wavelengths": 3.0, "electronic_permittivity": 9.05, "refractive_index_at_589_nm": 2.67, "refractive_index_at_589_nm_by_polarisation": {"across c": 2.44, "along c": 3.14}, "birefringence_at_long_wavelengths": 0.404, "birefringence_at_589_nm": 0.691, "abbe_number": null, "onset_of_direct_absorption_at_1_per_μm_eV": 1.4, "onset_above_band_gap_eV": 0.02, "onset_of_direct_absorption_at_10_per_μm_eV": 1.72, "direct_absorption_at_589_nm_per_μm": 38, "efficiency_of_an_ideal_solar_cell_0.5_μm_thick_by_direct_absorption_percent": 32.2}, "structure": {"cell": {"a": 4.863, "c": 13.746}, "sites": [["Ba", "1a", 0, 0, 0], ["Ba", "2h", 0.5, 0.5, 0.2551], ["Sn", "1b", 0, 0, 0.5], ["Te", "1c", 0.5, 0.5, 0], ["Te", "1d", 0.5, 0.5, 0.5], ["Te", "2g", 0, 0, 0.2601]], "relaxed_in": "r²SCAN+rVV10", "starting_structure": "a calculated one from the Alexandria database"}, "ground_state": {"method": "r²SCAN+rVV10", "program": "dft", "energy_above_hull_meV_per_atom": 59, "magnetic_order": "none"}, "notes_on_the_results": {"notes": ["Every transition is moved up by 0.23 eV, which makes the least direct gap 1.39 eV, as in HSE06. That is also its band gap, to within 0.02 eV.", "The transition across r²SCAN+rVV10's least direct gap, at X, is allowed: its Kane energy 2|p|²/m is 2.00 eV, as a mean over polarisations (3.0 across c and 0.00 along c).", "Some polarisation reaches 1 per μm at 1.39 eV, and at 2.73 eV all of them do, a spread of 1.34 eV. By axis, it is first reached at 1.39 eV across c and 2.73 eV along c.", "Up to 8 eV, the mean ε₂, smoothed, has peaks of 14 at 2.0 eV, 11 at 3.6 eV and 7.6 at 6.0 eV.", "Light of 589 nm lies above the direct gap, so the index there is the real part of a complex one, which we haven't tested and which can change fast with the wavelength. The mean index doesn't rise from 656 nm to 486, where it is 4.44 and 2.73, so it has no Abbe number.", "The mean indices, the absorption, its onsets and the efficiency are from n and k averaged over the three principal polarisations, whose permittivities are the eigenvalues of the complex tensor. The electronic permittivity is the mean of those eigenvalues in the static limit, and so needn't be the mean index squared. At 589 nm the three polarisations have indices of 2.44, 2.44 and 3.14, and coefficients 4πk/λ of 56, 56 and under 0.01 per μm. Where the polarisations differ much, a real film or powder can be far from their mean, depending on its grains' size and orientation. Strong transitions at lower photon energies push at least one polarisation's ε₁ near or below zero there. Local fields and those transitions' lifetimes would move and weaken that resonance, so the values at this wavelength are only rough.", "Sunlight (AM1.5G) offers 33.7 mA/cm² above the band gap of 1.38 eV, of which a film 500 nm thick on a mirror, with no reflection at its front, absorbs 32.3. With only the radiative loss of a perfect absorber with that gap, a film's efficiency would be 32.2%.", "Spin–orbit coupling, which is left out, narrows the least direct gap by 0.16 eV, and may move the onsets by as much."]}, "run_times": {"this_property": ["HSE06 single point with band energies (8 atoms, 50 k-points, bands at 3 k-points): 25 s on 16 vCPUs (AMD EPYC).", "r²SCAN+rVV10 single point with independent-particle optics, 2 runs (8 atoms, 50 k-points): 23 s (1 k-point for the optics, 30 empty bands) and 7.0 min (70 empty bands) on 4 vCPUs (AMD EPYC).", "Together these used 36 vCPU-minutes."]}}